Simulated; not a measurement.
{"material": "amorphous Ge₃₇Se₆₃", "family": "infrared chalcogenide glasses", "design": {"base": "Se", "second": "Ge", "second_percent": 37, "third": null, "third_percent": 0, "fourth": null, "fourth_percent": 0}, "nominal_atomic_percent": {"Ge": 37.0, "Se": 63.0}, "method": "One cell of this glass, which learned potentials quenched from the melt and DFT then relaxed. One cell's values scatter about the glass's. The melts were cooled under a load, which was chosen to bring six trial glasses near their measured densities. So fast a quench leaves more disorder than a real glass has, and the composition may really crystallise or unmix. VASP then calculated the cells in r²SCAN+rVV10 at one k-point, without spin. A cell counts as relaxed if no force is over 0.15 eV/Å. A learned potential proposes how the ions follow a strain or a field, and directions in which it slides are pinned. That can leave one cell's modulus a fifth too high. The moduli are Voigt's averages, an upper bound. Neighbours are counted within 0.4 Å of the sum of their covalent radii but not across four-membered rings, and their means are over the atoms. The mean bond length averages each kind of bond's median. The formation energy is from the elements' crystals and molecules, whose runs had their own cutoff and k-meshes, with no correction. The electrons' responses are plain r²SCAN's. The spectrum is of independent electrons on a finer mesh, with the empty bands raised by HSE06's shift. Tauc's line is fitted where α is 100,000 to 400,000 per cm. The index is at 1550 nm, from that spectrum alone. The index leaves out the defects' absorption, below the Tauc gap or under 0.25 eV in r²SCAN. A nearly gapless cell's index can be a fifth from the others'.", "check_against_measurements": {"summary": "Against measurements on chalcogenide films and glasses, this method's mean error, and its root-mean-square error in a change, were: density 3% low and 4% (32 cases, and 1 with no value); Young's modulus 14% low and 20% (32 cases); index 7% high and 11% (18 cases); dielectric constant κ 4% high and 24% (8 cases, and 2 with no value); Tauc gap 22% low and 29% (27 cases). Over amorphous materials of all sorts, they were 1% high and 2% for 50 bond lengths, and 1% high and 13% for 53 coordination numbers. Between like materials the Tauc gap did no better than predicting no change. There were too few cases to judge dielectric constant κ. No formation energy or thermal conductivity was compared.", "properties": {"density": {"bar": "met", "least_change_taken_as_resolved": "10%"}, "Young's modulus": {"bar": "missed, with an error in a change of 20%, against a bar of 13% and 44% for predicting no change", "least_change_taken_as_resolved": "22%"}, "refractive index": {"bar": "missed, with an error in a change of 11%, against a bar of 3.5% and 22% for predicting no change", "least_change_taken_as_resolved": "13%"}, "mean bond length": {"bar": "missed, with an error in a change of 2.7% among films, against a bar of 2% and 22% for predicting no change", "least_change_taken_as_resolved": "4%"}, "mean coordination number": {"bar": "missed, with an error in a change of 13% (15% among films), against a bar of 10% and 69% for predicting no change", "least_change_taken_as_resolved": "17%"}}, "failed": {"Tauc gap, between like materials": "an error in a change of 29%, against a bar of 9% and 24% for predicting no change"}}, "atoms_in_the_cell": {"Ge": 37, "Se": 63}, "density_g_per_cm3": 4.168, "youngs_modulus_gpa": 16.337, "mean_coordination": 2.7, "mean_bond_length_angstrom": 2.391, "formation_energy_ev_per_atom": -0.197, "static_dielectric_constant": 10.122, "refractive_index": 2.552, "tauc_gap_ev": 1.424, "bulk_modulus_gpa": 13.468, "shear_modulus_gpa": 6.294, "electronic_dielectric_constant": 6.28, "hse06_gap_between_levels_at_gamma_ev": 1.699, "failures": [], "structure_from_the_learned_potential": {"cubic_cell_side_angstrom": 14.366, "positions_angstrom": {"Ge": [[4.42, 10.088, 2.451], [0.131, 5.631, 0.853], [4.373, 5.563, 7.226], [1.755, 5.996, 8.659], [13.306, 2.627, 2.484], [8.084, 4.725, 3.713], [0.689, 11.801, 5.302], [4.155, 12.947, 10.085], [8.131, 13.049, 7.066], [10.424, 9.553, 13.199], [10.164, 7.612, 10.238], [0.628, 14.118, 7.939], [7.3, 1.213, 4.972], [6.695, 10.309, 12.405], [7.6, 5.87, 7.371], [1.121, 4.724, 11.888], [10.098, 0.859, 11.217], [1.15, 1.254, 4.927], [9.538, 2.712, 1.91], [11.293, 5.961, 8.1], [6.05, 3.136, 1.135], [6.82, 1.448, 9.43], [4.03, 14.313, 6.867], [7.685, 9.348, 2.456], [3.63, 4.91, 13.511], [13.97, 7.813, 6.606], [8.922, 4.315, 10.412], [2.502, 2.733, 1.915], [9.143, 11.631, 10.346], [13.507, 0.18, 9.901], [1.222, 12.325, 12.148], [13.14, 9.44, 4.174], [12.993, 13.775, 12.828], [5.535, 8.76, 5.023], [6.169, 12.149, 4.6], [3.801, 10.384, 13.391], [12.152, 8.396, 1.022]], "Se": [[2.526, 14.12, 11.527], [5.842, 3.986, 3.341], [9.896, 7.892, 7.907], [8.33, 6.495, 11.239], [10.233, 3.121, 11.989], [2.168, 5.332, 6.417], [13.368, 13.251, 6.56], [2.565, 5.152, 1.351], [6.29, 11.331, 1.818], [8.533, 10.801, 13.82], [13.574, 11.512, 3.262], [13.167, 1.527, 4.552], [5.956, 4.026, 6.553], [11.334, 8.212, 3.206], [0.67, 7.993, 4.507], [12.052, 6.195, 10.318], [5.254, 7.822, 7.152], [12.9, 5.642, 6.439], [13.462, 12.26, 10.905], [13.4, 4.967, 2.82], [7.205, 10.064, 10.165], [10.661, 7.299, 13.878], [8.494, 6.523, 5.097], [2.116, 10.189, 11.719], [9.341, 2.684, 4.384], [7.581, 10.005, 4.971], [9.236, 5.039, 1.652], [9.746, 4.11, 8.12], [12.007, 10.621, 0.183], [2.468, 6.663, 12.391], [11.004, 9.742, 10.888], [6.677, 3.651, 10.239], [1.544, 1.81, 7.232], [0.821, 8.165, 8.621], [2.512, 12.599, 8.032], [5.884, 12.32, 7.257], [11.25, 0.423, 9.17], [7.807, 1.538, 0.827], [8.649, 13.44, 4.742], [0.607, 1.692, 1.065], [4.281, 1.571, 0.878], [4.512, 1.04, 9.238], [0.356, 4.356, 9.689], [0.121, 7.981, 0.75], [13.71, 1.471, 11.904], [5.962, 4.942, 13.881], [2.703, 3.047, 12.449], [2.577, 10.462, 1.062], [5.27, 12.185, 12.9], [7.826, 0.012, 11.028], [2.595, 3.019, 4.214], [13.565, 4.65, 13.291], [11.528, 1.802, 1.099], [12.522, 9.656, 6.455], [9.673, 11.538, 7.882], [0.257, 12.816, 14.282], [8.239, 1.109, 7.462], [10.638, 13.745, 13.047], [5.404, 7.848, 2.752], [3.948, 5.821, 9.546], [2.132, 13.637, 4.231], [3.818, 10.435, 4.724], [5.298, 8.558, 13.272]]}}, "structure_relaxed_by_dft": {"cubic_cell_side_angstrom": 14.507, "positions_angstrom": {"Ge": [[4.082, 9.813, 2.055], [0.274, 5.607, 0.841], [4.537, 5.704, 7.311], [1.892, 6.012, 8.747], [13.749, 2.293, 2.037], [8.113, 4.859, 3.993], [0.765, 11.82, 5.382], [3.956, 13.051, 10.298], [7.878, 13.165, 7.087], [10.447, 9.573, 13.425], [10.327, 7.594, 10.452], [0.44, 14.312, 7.923], [7.213, 1.309, 5.026], [6.609, 10.501, 12.602], [7.731, 5.987, 7.625], [1.38, 4.769, 11.994], [10.154, 0.786, 11.118], [1.204, 1.116, 4.834], [9.939, 3.106, 2.089], [11.446, 5.929, 8.29], [6.349, 3.43, 1.297], [6.765, 1.416, 9.559], [4.068, 14.339, 6.998], [7.744, 9.366, 2.629], [3.852, 5.127, 13.703], [14.122, 7.752, 6.725], [8.988, 4.261, 10.564], [2.762, 2.799, 1.866], [8.987, 11.69, 10.462], [13.475, 14.501, 9.903], [0.877, 12.632, 12.116], [13.406, 9.333, 4.194], [12.906, 0.221, 13.424], [5.542, 8.786, 4.957], [5.806, 12.063, 4.322], [3.676, 11.124, 13.631], [12.342, 8.371, 1.042]], "Se": [[2.362, 14.376, 11.671], [5.901, 4.042, 3.55], [10.157, 7.939, 8.109], [8.475, 6.46, 11.415], [10.321, 2.998, 12.036], [2.336, 5.303, 6.522], [13.482, 13.326, 6.39], [2.69, 5.261, 1.402], [6.194, 11.22, 1.903], [8.499, 10.734, 14.075], [13.935, 11.364, 3.231], [13.447, 1.12, 4.064], [6.122, 4.122, 6.742], [11.603, 8.081, 3.246], [0.737, 7.827, 4.647], [12.223, 6.175, 10.515], [5.338, 7.957, 7.166], [13.038, 5.585, 6.615], [13.614, 12.224, 10.587], [13.604, 4.628, 2.618], [7.101, 10.044, 10.376], [10.855, 7.287, 14.016], [8.738, 6.563, 5.457], [2.102, 10.621, 11.921], [9.255, 2.816, 4.655], [7.446, 10.221, 5.116], [9.062, 5.449, 1.928], [9.789, 4.151, 8.269], [12.075, 10.606, 0.27], [2.598, 6.785, 12.529], [10.955, 9.792, 11.085], [6.719, 3.615, 10.436], [1.256, 1.871, 7.11], [0.867, 8.15, 8.704], [2.353, 12.827, 8.145], [5.68, 12.393, 7.48], [11.283, 0.429, 9.047], [8.128, 1.986, 0.852], [8.515, 13.63, 4.842], [1.122, 1.566, 0.79], [4.643, 1.813, 0.875], [4.469, 1.013, 9.462], [0.532, 4.368, 9.822], [0.197, 7.971, 0.786], [13.802, 1.56, 11.675], [6.115, 5.355, 14.276], [3.083, 3.211, 12.583], [2.691, 11.766, 1.104], [5.452, 12.591, 12.935], [7.88, 14.455, 11.062], [2.628, 2.933, 4.189], [13.968, 4.578, 13.388], [11.955, 1.604, 0.633], [12.682, 9.593, 6.469], [9.46, 11.711, 8.006], [14.403, 13.095, 14.255], [8.093, 1.067, 7.577], [10.801, 13.765, 12.8], [5.947, 7.542, 3.039], [4.078, 5.928, 9.649], [2.298, 13.619, 4.353], [3.759, 10.338, 4.609], [4.979, 9.071, 13.62]]}}, "run_times": ["melt and quench on a learned NEP in LAMMPS, and an anneal on PET-MAD-S 1.6, 6 runs (100 atoms): 695 to 2,226 s each on 4 vCPUs (AMD EPYC, Intel Xeon).", "r²SCAN+rVV10 relaxation in VASP, 6 runs (100 atoms): 314 to 1,450 s each on 16 vCPUs (AMD EPYC, Intel Xeon).", "r²SCAN response to a field in VASP, 4 runs (100 atoms): 1,008 to 1,135 s each on 16 vCPUs (Intel Xeon).", "r²SCAN+rVV10 force constants in VASP, 4 runs (100 atoms): 441 to 494 s each on 16 vCPUs (AMD EPYC, Intel Xeon).", "r²SCAN+rVV10 elastic constants in VASP, 6 runs (100 atoms): 695 to 1,020 s each on 16 vCPUs (AMD EPYC, Intel Xeon).", "HSE06 levels in VASP, 4 runs (100 atoms): 159 to 249 s each on 16 vCPUs (AMD EPYC, Intel Xeon).", "r²SCAN optical spectrum in VASP, 4 runs (100 atoms): 367 to 663 s each on 16 vCPUs (AMD EPYC, Intel Xeon)."]}